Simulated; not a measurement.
{"formula": "Gd2IrAl4Ge2", "space_group": "I4/mmm", "property": "electric field gradients and quadrupole couplings", "method": {"name": "r²SCAN", "program": "dft", "known_error": "These runs use the DFT code's usual PAW data, as the ground state did."}, "notes": ["The gradients are for atoms at rest. Vzz is the tensor's principal value of largest size. A coupling is the size of eQVzz/h, for the isotope's tabulated quadrupole moment Q (Stone, IAEA, INDC(NDS)-0833, 2021).", "Spin–orbit coupling is left out, which can move the gradients at and beside Gd and Ir. In our tests it moved some heavy elements' by next to nothing, and Bi's in Bi₂Se₃ by over half.", "The gradient at Gd is less sure than the known error says: in our tests on three metals, Gd's was 0.4 to 1.6 times the measured one.", "The gradients are those of the magnetic state, whose order, uneven filling of the orbitals or slight distortion can give a site a gradient or an asymmetry that the structure's symmetry forbids. Where it makes a site's atoms differ, the largest is given. An NQR line leaves out the hyperfine field of that order, which would split it.", "The remaining notes are on the crystal's structure and ground state.", "r²SCAN can choose the wrong magnetic order in a metal."], "caution": "Some of these results are doubtful; see the notes after them.", "values": {"sites": {"Gd": {"Vzz_1e21_V_per_m2": 1.41, "asymmetry": 0.33, "isotope": "155Gd", "quadrupole_coupling_size_MHz": 43.2, "highest_NQR_line_MHz": 22.0}, "Ir": {"Vzz_1e21_V_per_m2": 11.7, "asymmetry": 0.02, "Vzz_axis": "along c", "isotope": "191Ir", "quadrupole_coupling_size_MHz": 230, "highest_NQR_line_MHz": 115}, "Al": {"Vzz_1e21_V_per_m2": 4.53, "asymmetry": 0.9, "isotope": "27Al", "quadrupole_coupling_size_MHz": 16.1, "highest_NQR_line_MHz": 4.32}, "Ge": {"Vzz_1e21_V_per_m2": null}}}, "structure": {"cell": {"a": 4.219, "c": 19.659}, "sites": [["Gd", "4e", 0, 0, 0.1842], ["Ir", "2a", 0, 0, 0], ["Al", "8g", 0, 0.5, 0.0679], ["Ge", "4e", 0, 0, 0.3377]], "relaxed_in": "r²SCAN", "starting_structure": "a calculated one, made by putting other elements into a structure from the Materials Project or the Crystallography Open Database and relaxing it with the learned potential PET-OMat"}, "ground_state": {"method": "r²SCAN", "program": "dft", "energy_above_hull_meV_per_atom": 0, "magnetic_order": "antiferromagnetic"}, "notes_on_the_results": {"notes": ["In 10²¹ V/m², Vzz comes out as −0.45 (asymmetry 0.07) at Ge. That isn't given as a value, since it changes much with the k-points.", "By Löwdin's projections in the DFT code, Ir's d orbitals hold 8.23 electrons, and dxy + dx²−y² − (dxz + dyz)/2 − dz² is +0.01, with z along the axis of Vzz. These counts move charge from anions to cations, so they compare only between sites with like neighbours, and to about 0.03 electron. A positive imbalance makes Vzz more positive, but uneven p orbitals, which aren't counted, often outweigh it.", "The gradient at Ir is less sure than the known error says.", "At Gd and Al, a coarser mesh of k-points may change the gradient by up to a quarter, or by 0.04 × 10²¹ V/m² where it is small.", "Where the asymmetry is near 1, Vzz's sign and axis say little."]}, "run_times": {"this_property": ["r²SCAN single point with electric field gradients (18 atoms, 576 k-points, spin-polarised): 3.2 min on 16 vCPUs (Intel Xeon).", "r²SCAN single point with electric field gradients on a coarser k-mesh as a check (18 atoms, 280 k-points, spin-polarised): 2.3 min on 16 vCPUs (Intel Xeon).", "r²SCAN single point (18 atoms, 280 k-points, spin-polarised): 59 s on 16 vCPUs (Intel Xeon).", "Together these used 1.7 vCPU-hours."]}}